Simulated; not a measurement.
{"formula": "SrCo3O6", "space_group": "C2/m", "property": "altermagnetism and spin splitting", "method": {"name": "r²SCAN+U (U = 2.3 eV on Co)", "program": "dft", "known_error": "Its classing of a given order agreed with a second analysis for all 137 antiferromagnets in our tests, so it is as sure as the calculated order and structure."}, "notes": ["These values belong to the calculated collinear order, which may well not be the real one, and another order would have others.", "The remaining notes are on the crystal's structure and ground state.", "In our tests on oxides, the gap in r²SCAN with a U missed measured ones by 0.5 eV on average, and was about as often too wide as too narrow.", "r²SCAN+U can choose the wrong magnetic order, or give one to a crystal that really has none."], "structure": {"cell": {"a": 4.88, "b": 8.425, "c": 5.983, "beta": 104.58}, "sites": [["Sr", "2a", 0, 0, 0], ["Co", "2d", 0, 0.5, 0.5], ["Co", "4h", 0, 0.1675, 0.5], ["O", "4i", 0.2223, 0, 0.6682], ["O", "8j", 0.2179, 0.3355, 0.6702]], "relaxed_in": "r²SCAN+U (U = 2.3 eV on Co)", "starting_structure": "a calculated one, made by putting other elements into a structure from the Materials Project or the Crystallography Open Database and relaxing it with the learned potential PET-OMat"}, "values": {"is_altermagnet": false, "largest_spin_moment_within_a_sphere_μB": 1.04}, "ground_state": {"method": "r²SCAN+U", "program": "dft", "energy_above_hull_meV_per_atom": 0, "magnetic_order": "antiferromagnetic"}, "notes_on_the_results": {"notes": ["In the calculated order, spins are opposed in 2/3 of the Co1–Co1 pairs at 4.87 Å and in none at 5.98 Å. An element's sites are numbered as they come in the structure. The real crystal's pattern can be another.", "It isn't an altermagnet, since a translation takes one spin's atoms to the other's, which makes the two spins' bands the same at every k-point. None of the orders that were searched is one."]}}